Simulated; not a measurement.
{"material": "amorphous Hf₀.₆Sm₀.₄O₁.₈ on GaN", "family": "amorphous insulators on GaN and silicon carbide", "design": {"channel": "GaN", "host": "Hf", "guest": "Sm", "share": 0.4, "nitrogen": 0}, "what": "one cell of amorphous Hf₀.₆Sm₀.₄O₁.₈", "formula": "Hf21Sm14O63", "method": "Quenched from the melt with the learned potential PET-MAD, which also gave the vibrations, and relaxed with its cell in r²SCAN (our DFT code). The gap with vibrations is from one snapshot, so its difference from the gap at rest is noisy. A gap is at Γ. It passes over one filled level for every 20 anions, and up to as many empty ones that are spread over fewer than ten atoms. The optical permittivity is from r²SCAN in VASP.", "check_against_measurements": {"summary": "Barriers for holes were compared with 18 photoemission values from three groups, mostly of simple oxides on GaN. A change of insulator within one group's values was 0.63 eV off, against 1.03 eV for predicting no change, but among the metal oxides alone it was hardly better than predicting no change. Barriers for electrons failed the same check (1.6 eV off, no better than no change), and oxynitrides, the interface's own dipole and the other properties are unchecked.", "properties": {"barrier for holes": {"bar": "missed, with an error in a change of 0.63 eV, where 0.5 was allowed and predicting no change gives 1.03", "least_change_taken_as_resolved": "0.65 eV"}}, "failed": {"barrier for electrons": "an error in a change of 1.63 eV, against a bar of 0.50 and 1.60 for predicting no change"}}, "caveats": ["The learned potential treated Sm as Y. DFT has Sm with its 4f shell in the core, so the edges leave out any 4f levels.", "The hybrid's gaps of these glasses can miss those of real films by about 2 eV either way. Silica's is 9.9 eV against a measured 8.9 (Afanas'ev and Stesmans, 2000), and MgO's barriers on GaN are 2.3 eV for holes and 0.1 for electrons, against a measured 1.2 and 2.8 (Supardan and colleagues, 2019)."], "caution": "Some of these results are doubtful; see the notes after them.", "quench_ps": 14.1, "partly_crystallised": false, "density_g_cm3": 8.399, "optical_permittivity_zz": 4.07, "gap_ev": {"r2scan": 4.346, "hse06": 5.393, "dielectric_dependent_pbe0": 6.103, "dielectric_dependent_pbe0_with_vibrations": 5.92}, "cations": {"Hf": {"anions_around": 6.19, "median_bond_angstrom": 2.104}, "Sm": {"anions_around": 7.0, "median_bond_angstrom": 2.382}}, "largest_force_left_ev_angstrom": 0.038, "structure_from_learned_potential": {"lattice_angstrom": [[10.944, 0.0, 0.0], [0.0, 10.944, 0.0], [0.0, 0.0, 10.944]], "sites_fractional": [["O", 0.1225, 0.7972, 0.9727], ["Hf", 0.7551, 0.2143, 0.0438], ["Hf", 0.5499, 0.1744, 0.2826], ["Hf", 0.1738, 0.6492, 0.8599], ["O", 0.0684, 0.5102, 0.4955], ["O", 0.8764, 0.1565, 0.1681], ["O", 0.3248, 0.766, 0.7831], ["Hf", 0.9781, 0.9043, 0.867], ["Hf", 0.4078, 0.6359, 0.655], ["Sm", 0.4112, 0.1671, 0.6003], ["O", 0.589, 0.029, 0.6998], ["O", 0.5557, 0.2885, 0.6161], ["Hf", 0.8171, 0.05, 0.3174], ["Sm", 0.9917, 0.6899, 0.112], ["O", 0.7824, 0.5647, 0.8342], ["O", 0.0571, 0.7658, 0.7435], ["O", 0.8221, 0.5225, 0.5855], ["O", 0.5448, 0.5658, 0.0608], ["Hf", 0.4684, 0.5245, 0.3919], ["O", 0.8172, 0.2432, 0.8772], ["Sm", 0.6564, 0.2086, 0.7691], ["Hf", 0.9995, 0.3989, 0.3595], ["O", 0.826, 0.4094, 0.3384], ["O", 0.6224, 0.104, 0.9607], ["O", 0.1384, 0.9722, 0.1623], ["Sm", 0.1895, 0.3928, 0.6448], ["O", 0.886, 0.9996, 0.7373], ["O", 0.8742, 0.7983, 0.969], ["O", 0.3771, 0.8482, 0.0942], ["Hf", 0.7105, 0.7599, 0.2825], ["O", 0.0113, 0.2581, 0.4835], ["O", 0.3302, 0.5169, 0.5203], ["Sm", 0.2032, 0.6325, 0.3911], ["O", 0.7958, 0.2526, 0.6317], ["O", 0.6523, 0.8765, 0.4149], ["O", 0.0122, 0.0683, 0.3196], ["Hf", 0.0593, 0.1398, 0.1309], ["O", 0.5961, 0.8487, 0.9089], ["O", 0.2301, 0.1294, 0.0206], ["O", 0.3452, 0.3713, 0.0203], ["O", 0.0705, 0.2923, 0.9983], ["Sm", 0.9258, 0.4132, 0.884], ["O", 0.2188, 0.9622, 0.4138], ["O", 0.8181, 0.3916, 0.057], ["O", 0.1204, 0.2765, 0.2591], ["Hf", 0.241, 0.9394, 0.0092], ["O", 0.3696, 0.9698, 0.632], ["O", 0.6679, 0.03, 0.1982], ["Hf", 0.1542, 0.1476, 0.4279], ["O", 0.1397, 0.7498, 0.2406], ["O", 0.5369, 0.3377, 0.8748], ["Sm", 0.1863, 0.8882, 0.6318], ["O", 0.6307, 0.6022, 0.3306], ["O", 0.162, 0.9845, 0.8253], ["O", 0.9983, 0.056, 0.9706], ["O", 0.8177, 0.7485, 0.6473], ["O", 0.0364, 0.2731, 0.7429], ["O", 0.0641, 0.5358, 0.7391], ["Hf", 0.0703, 0.8872, 0.3297], ["O", 0.1088, 0.0729, 0.5905], ["O", 0.5403, 0.603, 0.8005], ["O", 0.6075, 0.2828, 0.1328], ["O", 0.858, 0.0292, 0.4978], ["O", 0.7077, 0.1832, 0.3785], ["Hf", 0.547, 0.9576, 0.062], ["Sm", 0.7008, 0.3598, 0.4995], ["Hf", 0.4152, 0.6765, 0.1469], ["Sm", 0.4282, 0.2014, 0.9826], ["O", 0.4449, 0.0894, 0.1516], ["Hf", 0.9727, 0.64, 0.6116], ["Sm", 0.7013, 0.6906, 0.9723], ["O", 0.0548, 0.7649, 0.4864], ["Hf", 0.9377, 0.1462, 0.6265], ["O", 0.7971, 0.644, 0.1541], ["Hf", 0.693, 0.6158, 0.6805], ["O", 0.334, 0.5261, 0.2499], ["Hf", 0.4738, 0.8983, 0.7742], ["O", 0.2875, 0.2358, 0.7725], ["O", 0.5605, 0.5468, 0.5603], ["Hf", 0.1402, 0.1713, 0.8586], ["O", 0.4166, 0.717, 0.3318], ["O", 0.4551, 0.0893, 0.4153], ["O", 0.2663, 0.2657, 0.5037], ["O", 0.8801, 0.8584, 0.2797], ["O", 0.3067, 0.5216, 0.7738], ["O", 0.4052, 0.9984, 0.9177], ["Sm", 0.6952, 0.4598, 0.1924], ["O", 0.3048, 0.6116, 0.0063], ["O", 0.0617, 0.5263, 0.244], ["O", 0.0642, 0.5533, 0.9816], ["Sm", 0.7299, 0.9201, 0.6027], ["Sm", 0.1853, 0.4348, 0.1092], ["Hf", 0.4445, 0.4867, 0.9162], ["O", 0.3071, 0.7476, 0.5418], ["O", 0.5534, 0.7784, 0.6428], ["O", 0.5951, 0.7914, 0.1481], ["O", 0.5403, 0.3643, 0.3488], ["Sm", 0.4326, 0.8886, 0.4455]]}, "structure_after_r2scan": {"lattice_angstrom": [[11.029, -0.331, -0.071], [-0.331, 11.134, 0.077], [-0.071, 0.077, 11.058]], "sites_fractional": [["O", 0.1291, 0.7962, 0.9713], ["Hf", 0.7561, 0.2122, 0.0531], ["Hf", 0.5543, 0.1635, 0.2796], ["Hf", 0.1818, 0.6523, 0.8606], ["O", 0.0643, 0.5115, 0.4955], ["O", 0.8777, 0.1399, 0.1613], ["O", 0.3251, 0.7668, 0.783], ["Hf", 0.987, 0.8996, 0.8671], ["Hf", 0.4106, 0.6455, 0.6516], ["Sm", 0.4055, 0.1779, 0.5978], ["O", 0.5933, 0.0298, 0.6992], ["O", 0.5613, 0.3071, 0.6179], ["Hf", 0.8155, 0.0398, 0.3177], ["Sm", 0.9904, 0.6802, 0.109], ["O", 0.7806, 0.5506, 0.8443], ["O", 0.0542, 0.7605, 0.746], ["O", 0.8296, 0.5029, 0.5989], ["O", 0.5444, 0.5691, 0.0566], ["Hf", 0.4684, 0.5005, 0.4008], ["O", 0.8188, 0.2342, 0.8892], ["Sm", 0.6529, 0.2105, 0.7763], ["Hf", 0.0024, 0.4014, 0.358], ["O", 0.8329, 0.4257, 0.3365], ["O", 0.6185, 0.1074, 0.9654], ["O", 0.1383, 0.9747, 0.1646], ["Sm", 0.1877, 0.3944, 0.644], ["O", 0.9001, 0.9869, 0.7327], ["O", 0.8795, 0.794, 0.9659], ["O", 0.3768, 0.8425, 0.0831], ["Hf", 0.7045, 0.7592, 0.2773], ["O", 0.0066, 0.2583, 0.4819], ["O", 0.3321, 0.5202, 0.5242], ["Sm", 0.2109, 0.6412, 0.3865], ["O", 0.7969, 0.2308, 0.6376], ["O", 0.6614, 0.8789, 0.4071], ["O", 0.0086, 0.0655, 0.3179], ["Hf", 0.0592, 0.1344, 0.1283], ["O", 0.5915, 0.8596, 0.9065], ["O", 0.2313, 0.1303, 0.0208], ["O", 0.3532, 0.3775, 0.0243], ["O", 0.0746, 0.2843, 0.9982], ["Sm", 0.9305, 0.4092, 0.8825], ["O", 0.2058, 0.9734, 0.4189], ["O", 0.8236, 0.3852, 0.0671], ["O", 0.1148, 0.2754, 0.2587], ["Hf", 0.2434, 0.9417, 0.016], ["O", 0.3659, 0.9802, 0.638], ["O", 0.6627, 0.0295, 0.1967], ["Hf", 0.1462, 0.1532, 0.425], ["O", 0.1257, 0.7566, 0.2427], ["O", 0.5375, 0.3526, 0.8738], ["Sm", 0.179, 0.8943, 0.6292], ["O", 0.5993, 0.6078, 0.3153], ["O", 0.1648, 0.9863, 0.8287], ["O", 0.0029, 0.0483, 0.9692], ["O", 0.8099, 0.728, 0.6487], ["O", 0.034, 0.2663, 0.7474], ["O", 0.0703, 0.5379, 0.7375], ["Hf", 0.0634, 0.8885, 0.3295], ["O", 0.1149, 0.0882, 0.5945], ["O", 0.5475, 0.6146, 0.7969], ["O", 0.6024, 0.2755, 0.1321], ["O", 0.8588, 0.028, 0.4972], ["O", 0.7183, 0.1788, 0.3674], ["Hf", 0.542, 0.9573, 0.059], ["Sm", 0.7189, 0.3406, 0.4952], ["Hf", 0.4224, 0.6788, 0.1507], ["Sm", 0.4316, 0.2069, 0.9899], ["O", 0.441, 0.0767, 0.1555], ["Hf", 0.9755, 0.6362, 0.6129], ["Sm", 0.6942, 0.6977, 0.9622], ["O", 0.0452, 0.7652, 0.487], ["Hf", 0.9416, 0.14, 0.6269], ["O", 0.7882, 0.6494, 0.1578], ["Hf", 0.6997, 0.5858, 0.6856], ["O", 0.3471, 0.5271, 0.259], ["Hf", 0.4677, 0.9066, 0.7743], ["O", 0.2849, 0.2423, 0.772], ["O", 0.5605, 0.5659, 0.5563], ["Hf", 0.1414, 0.1688, 0.8602], ["O", 0.3932, 0.7469, 0.3164], ["O", 0.4618, 0.0947, 0.4193], ["O", 0.2683, 0.275, 0.4884], ["O", 0.874, 0.8596, 0.2805], ["O", 0.3102, 0.528, 0.7757], ["O", 0.403, 0.0022, 0.917], ["Sm", 0.6867, 0.4604, 0.1882], ["O", 0.3082, 0.6121, 0.0091], ["O", 0.0718, 0.5249, 0.2448], ["O", 0.0697, 0.5497, 0.9797], ["Sm", 0.7292, 0.9099, 0.609], ["Sm", 0.1888, 0.4322, 0.1085], ["Hf", 0.4442, 0.4924, 0.914], ["O", 0.3003, 0.7492, 0.5458], ["O", 0.5317, 0.7992, 0.6326], ["O", 0.5949, 0.7948, 0.1423], ["O", 0.5464, 0.3541, 0.3512], ["Sm", 0.4388, 0.8913, 0.4519]]}, "notes_on_the_results": {"known_limit": "Against 12 measured cases on GaN and SiC, ten of this method's conduction edges were within about 0.8 eV, as often high as low. MgO's was about 3 eV too low, and that of an oxide of Al and Ti 1.5 eV too high. So a change in the barrier for electrons between insulators was no better than predicting none. Where our DFT code holds a lanthanide's 4f shell in the core, it uses pslibrary's PAW files with an added f projector. That projector was set by agreement with VASP, so a repeat in VASP isn't wholly independent. "}, "run_times": ["r²SCAN and HSE06 on the channel's crystal in our DFT code (4 atoms): 11 s on 16 vCPUs (Intel Xeon).", "melt, quench and vibrations of the glass with PET-MAD, 6 runs (98 atoms): 1,818 to 1,900 s each on 4 vCPUs (AMD EPYC).", "r²SCAN relaxation of the glass in our DFT code, 6 runs (98 atoms): 141 to 737 s each on 16 vCPUs (AMD EPYC, Intel Xeon).", "levels of the glass in our DFT code, once with HSE06 and twice with dielectric-dependent PBE0, 6 runs (98 atoms): 332 to 904 s each on 16 vCPUs (AMD EPYC, Intel Xeon).", "melt and quench of the insulator on the channel with PET-MAD, 10 runs (275 atoms): 1,096 to 1,987 s each on 16 vCPUs (AMD EPYC).", "r²SCAN relaxation of the stack in our DFT code, 10 runs (365 atoms): 482 to 987 s each on 16 vCPUs (AMD EPYC, Intel Xeon)."]}